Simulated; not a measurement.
{"formula": "MgRh2", "space_group": "P6_3/mmc", "property": "band gap", "method": {"name": "HSE06, without phonons or spin–orbit coupling", "program": "dft", "known_error": "In our tests HSE06 closed several narrow gaps, of up to 0.3 eV, and an optical one of 0.75 eV. A zero can also be false where the real crystal has a lower symmetry."}, "values": {"band_gap_eV": 0.0}, "structure": {"cell": {"a": 5.099, "c": 8.363}, "sites": [["Mg", "4f", "1/3", "2/3", 0.0692], ["Rh", "2a", 0, 0, 0], ["Rh", "6h", 0.8286, 0.6572, 0.25]], "relaxed_in": "r²SCAN", "starting_structure": "a calculated one from the Alexandria database"}, "ground_state": {"method": "r²SCAN", "program": "dft", "energy_above_hull_meV_per_atom": 19, "band_gap_eV": 0.0, "magnetic_order": "none"}, "run_times": {"this_property": ["HSE06 single point with band energies (12 atoms, 108 k-points, bands at 5 k-points): 45 s on 16 vCPUs (AMD EPYC)."]}}